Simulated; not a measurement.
{"formula": "Mg4TeSe2S", "space_group": "P-4m2", "property": "Seebeck coefficient against doping and temperature", "of": {"carriers": "electrons"}, "method": {"name": "Boltzmann equation at a constant relaxation time, on r²SCAN's bands with spin–orbit coupling and without rVV10", "program": "The DFT code and BoltzTraP2 26.3.1", "known_error": "In our only tests with gaps over 1 eV in r²SCAN, on three oxides and TiCoSb, whose gaps reach 2.2 eV, it fell short of all 14 measured coefficients, typically by a third. Our checks add no k-points between the lines that a note describes, so a value can occasionally be off by several times what they show, above all where many bands cross near an edge, as in a supercell."}, "notes": ["Each mass is that of one parabolic band with as many electrons and the same conductivity or Seebeck coefficient.", "The values without an axis are for grains of all orientations side by side.", "While one sign of carrier conducts, the coefficient depends on how the relaxation time changes with energy, and not on its length. The second set of values has scattering in proportion to the density of states, which in doped crystals missed measurements by more, nearly always falling short, and sometimes had the wrong sign.", "Doping only moves the Fermi level in the static crystal's bands, which is crude at 10²¹ per cm³. Phonon drag and polarons are left out, and whether the crystal can be so doped or so heated isn't calculated.", "The remaining notes are on the crystal's structure and ground state.", "The gap in r²SCAN+rVV10 is typically 20 to 30% too narrow, by our tests."], "caution": "Some of these results are doubtful; see the notes after them.", "structure": {"cell": {"a": 4.259, "c": 11.794}, "sites": [["Mg", "2g", 0, 0.5, 0.1467], ["Mg", "2g", 0, 0.5, 0.6077], ["Te", "1a", 0, 0, 0], ["Se", "2f", 0.5, 0.5, 0.2702], ["S", "1d", 0, 0, 0.5]], "relaxed_in": "r²SCAN+rVV10", "starting_structure": "a calculated one, made by putting other elements into a structure from the Materials Project or the Crystallography Open Database and relaxing it with the learned potential PET-OMat"}, "values": {"net_doping_per_cm3": [1e+18, 1e+19, 1e+20, 1e+21], "seebeck_coefficient_microvolt_per_K": {"300 K": [-311, -134, -36, null], "600 K": [-402, -212, -75, null], "900 K": [-462, -269, -119, null]}, "seebeck_coefficient_with_scattering_by_density_of_states_microvolt_per_K": {"300 K": [-265, -97, -16, null], "600 K": [-351, -164, -31, null], "900 K": [-401, -208, -48, null]}, "seebeck_coefficient_by_axis_microvolt_per_K": {"a": {"300 K": [-311, -134, -36, null], "600 K": [-402, -213, -75, null], "900 K": [-462, -270, -120, null]}, "c": {"300 K": [-311, -134, -35, null], "600 K": [-401, -211, -73, null], "900 K": [-460, -267, -116, null]}}, "conductivity_over_relaxation_time_1e18_per_ohm_m_s": {"300 K": [0.11, 1.1, 9.4, null], "600 K": [0.11, 1.1, 9.2, null], "900 K": [0.1, 1.0, 8.8, null]}, "conductivity_over_relaxation_time_by_axis_1e18_per_ohm_m_s": {"a": {"300 K": [0.11, 1.1, 9.4, null], "600 K": [0.11, 1.0, 9.2, null], "900 K": [0.1, 0.99, 8.8, null]}, "c": {"300 K": [0.12, 1.1, 9.4, null], "600 K": [0.11, 1.1, 9.2, null], "900 K": [0.1, 1.0, 8.8, null]}}, "fermi_level_above_the_conduction_band_bottom_eV": {"300 K": [-0.03, 0.06, 0.29, null], "600 K": [-0.11, 0.03, 0.28, null], "900 K": [-0.22, -0.03, 0.26, null]}, "conductivity_mass_in_electron_masses": {"300 K": [0.25, 0.26, 0.3, null], "600 K": [0.26, 0.27, 0.31, null], "900 K": [0.28, 0.28, 0.32, null]}, "seebeck_mass_in_electron_masses": {"300 K": [0.24, 0.24, 0.26, null], "600 K": [0.25, 0.25, 0.28, null], "900 K": [0.26, 0.26, 0.32, null]}, "highest_power_factor_over_relaxation_time_1e10_W_per_m_K2_s": {"300 K": 2.4, "600 K": 11, "900 K": 24}, "doping_at_that_power_factor_per_cm3": {"300 K": 3e+20, "600 K": 3e+20, "900 K": 4e+20}, "seebeck_coefficient_at_that_power_factor_microvolt_per_K": {"300 K": -34, "600 K": -68, "900 K": -95}, "with_a_coefficient_of_at_least_100_microvolt_per_K": {"highest_power_factor_over_relaxation_time_1e10_W_per_m_K2_s": {"300 K": 2.0, "600 K": 5.5, "900 K": 18}, "doping_at_that_power_factor_per_cm3": {"300 K": 1e+19, "600 K": 3e+19, "900 K": 2e+20}, "seebeck_coefficient_at_that_power_factor_microvolt_per_K": {"300 K": -129, "600 K": -131, "900 K": -100}}, "gap_of_these_bands_eV": 2.56}, "ground_state": {"method": "r²SCAN+rVV10", "program": "dft", "energy_above_hull_meV_per_atom": 48, "magnetic_order": "none"}, "notes_on_the_results": {"notes": ["The bands have a gap of 2.56 eV, against a gap of 2.61 eV without spin–orbit coupling.", "Within 0.3 eV of their bottom, the conduction bands have minima at Γ (one valley).", "The sums count the calculated bands' states within 1.2 eV of the band edges, with BoltzTraP2's limit on the Fermi function's argument (fd._FD_XMAX) set to 60. For the second set, our script finds the mean squared velocity at each energy in bins of 0.005 meV, on up to eight randomly shifted k-meshes.", "BoltzTraP2 interpolated the bands from 801 k-points that symmetry leaves distinct, and misses further points near the edges by about 1 meV. The crystal's lattice planes lie up to 11.8 Å apart, so each k-point near a band edge was put on a line of 16 across the zone, at right angles to those planes. As a check, the sums were repeated with lines of half as many, and with a Fourier series that is smoother from one line to the next, each time with other random shifts. That changes the given tables of Seebeck coefficients and conductivities by 1% or less, with a coefficient's size taken as at least 86 μV/K and at most 500.", "A null Seebeck coefficient at one doping is where the Fermi level would lie over 0.5 eV beyond the gap, which wasn't calculated.", "The highest power factor is sought among the dopings of 10¹⁷ to 10²¹ per cm³ that give the coefficient the carriers' own sign, and leave the Fermi level within 0.5 eV of the gap. At 300, 600 and 900 K it is still rising at one of those limits. At 300, 600 and 900 K its coefficient is under 100 μV/K in size, so the carriers' own conduction of heat would leave a poor thermoelectric."]}, "run_times": {"this_property": ["r²SCAN single point, 2 runs (8 atoms): 8 s (50 k-points) and 14 s (196 k-points) on 4 vCPUs (AMD EPYC).", "r²SCAN single point with band energies, 2 runs (8 atoms, 50 k-points): 8 s (bands at 11 k-points) and 14 s (bands at 41 k-points) on 4 vCPUs (AMD EPYC).", "r²SCAN+SOC single point with band energies, 3 runs (8 atoms, 50 k-points): from 13 s (bands at 30 k-points) to 47 s (bands at 233 k-points) on 16 vCPUs (AMD EPYC), summing to 85 s.", "r²SCAN+SOC single point with band energies, 2 runs (8 atoms, 50 k-points, bands at 241 k-points): 99 s to 1.9 min each on 16 vCPUs (Intel Xeon).", "BoltzTraP2, band interpolation and Boltzmann transport, 3 runs (8 atoms, 12 bands): from 17 s (419 irreducible k-points) to 23 s (801 irreducible k-points) on 4 vCPUs (AMD EPYC), summing to 60 s.", "BoltzTraP2, band interpolation and search for valleys (8 atoms, 12 bands, 325 irreducible k-points): 2 s on 4 vCPUs (Intel Xeon).", "Together these used 86 vCPU-minutes."]}}